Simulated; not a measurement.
{"formula": "CuGaS2", "space_group": "I-42d", "property": "self-trapping of a carrier as a small polaron", "of": {"carrier": "electron"}, "method": {"name": "r²SCAN supercell at one k-point, searched from several distortions in PBEsol, with the carrier's self-interaction avoided by taking its energy from an orbital of the distorted, neutral cell and its forces from a run with a twentieth of it, and corrected for the cell's size", "program": "VASP 6.6.1, with our DFT code for the permittivities, and pydefect 0.10.1 for the correction", "known_error": "In 34 cases in oxides and halides, of which only three were free holes, it agreed with measurement on whether a carrier traps itself."}, "notes": ["The supercell has 48 atoms, and its images lie 9.9 Å apart. In that cell, at one mean-value k-point, away from Γ, VASP relaxed two starting distortions with PBEsol, and then with r²SCAN the lowest that stayed localised. In r²SCAN, at that k-point, the undistorted cell's lowest empty orbital is 53% on S, 36% on Ga and 11% on Cu, counting only what lies within spheres about the atoms, which would miss much of it if it is s-like. The electron's level is the energy of the lowest empty orbital of the distorted, neutral cell.", "A starting distortion around a single atom was calculated for Ga, and for no other element.", "The remaining notes are on the crystal's structure and ground state.", "r²SCAN puts Cu's and Ag's filled d levels too high, so such a compound's gap is typically 0.6 to 1.1 eV too narrow, and can close."], "values": {"trapping_energy_eV": 0.0}, "structure": {"cell": {"a": 5.319, "c": 10.511}, "sites": [["Cu", "4a", 0, 0, 0], ["Ga", "4b", 0, 0, 0.5], ["S", "8d", 0.25, 0.25, 0.125]], "relaxed_in": "r²SCAN", "starting_structure": "a measured one from the Crystallography Open Database"}, "ground_state": {"method": "r²SCAN", "program": "our DFT code", "energy_above_hull_meV_per_atom": 0, "magnetic_order": "none"}, "notes_on_the_results": {"notes": ["A localised electron is only metastable, and costs 0.70 eV more than a free one at the conduction-band bottom. So the trapping energy is given as 0. Its level lies 0.20 eV above that edge, and the distortion costs 0.50 eV.", "33% of its orbital is on one Ga, with 39% in all on four S nearby. The Ga's 4 bonds to S, of 2.29 Å, lengthen by 0.14 Å.", "These energies already include pydefect's correction for the cell's small size, mostly for the ions' polarisation beyond it. It lowers the electron's energy by 0.06 eV and deepens its level by 0.13 eV, but those parts depend on the supercell, and only the totals belong to the crystal. The correction uses a high-frequency permittivity of 7.4, and a static permittivity of 9.5 to 10.2 by axis."]}, "run_times": {"this_property": ["Our DFT code, r²SCAN single point (8 atoms, 75 k-points): 6 s on 4 vCPUs (AMD EPYC).", "Our DFT code, r²SCAN DFPT Γ-point phonons, permittivity and Born charges with their ground state (8 atoms, 147 k-points, 147-point k-mesh for the density and further k-points of its own for the field's response): 31 s on 16 vCPUs (AMD EPYC).", "pydefect, finite-size charge corrections, 3 runs: 3 s each on 4 vCPUs (AMD EPYC), summing to 9 s."]}}